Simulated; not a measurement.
{"formula": "Sr2Se3", "space_group": "C2/c", "property": "electric field gradients and quadrupole couplings", "method": {"name": "r²SCAN+rVV10", "program": "dft", "known_error": "In our tests on 74 crystals, 83 quadrupole couplings of various elements lay typically 10% from the measured ones, and within 25% four times in five, though small ones can be far off."}, "notes": ["The gradients are for atoms at rest. Vzz is the tensor's principal value of largest size. A coupling is the size of eQVzz/h, for the isotope's tabulated quadrupole moment Q (Stone, IAEA, INDC(NDS)-0833, 2021). A site's number counts its element's sites in the structure's order.", "The remaining notes are on the crystal's structure and ground state.", "The gap in r²SCAN+rVV10 is typically 20 to 30% too narrow, by our tests."], "caution": "Some of these results are doubtful; see the notes after them.", "values": {"sites": {"Sr": {"Vzz_1e21_V_per_m2": -4.77, "asymmetry": 0.81, "Vzz_axis": "towards a neighbouring Se", "isotope": "87Sr", "quadrupole_coupling_size_MHz": 35.1, "highest_NQR_line_MHz": 5.53}, "Se1": {"Vzz_1e21_V_per_m2": 7.41, "asymmetry": 0.06}, "Se2": {"Vzz_1e21_V_per_m2": 54.5, "asymmetry": 0.1}}}, "structure": {"cell": {"a": 9.913, "b": 8.059, "c": 8.436, "beta": 123.27}, "sites": [["Sr", "8f", 0.1637, 0.2158, 0.1573], ["Se", "4e", 0, 0.9304, 0.25], ["Se", "8f", 0.1321, 0.4668, 0.4019]], "relaxed_in": "r²SCAN+rVV10", "starting_structure": "a calculated one from the Open Quantum Materials Database"}, "ground_state": {"method": "r²SCAN+rVV10", "program": "dft", "energy_above_hull_meV_per_atom": 79, "magnetic_order": "none"}, "notes_on_the_results": {"notes": ["Where the asymmetry is near 1, Vzz's sign and axis say little."]}, "run_times": {"this_property": ["r²SCAN+rVV10 single point with electric field gradients (10 atoms, 144 k-points): 10 s on 16 vCPUs (AMD EPYC)."]}}